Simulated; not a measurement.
{"material": "amorphous SiO₂/largely crystalline HfO₂ with an oxide layer of 75% Be and 25% Ti", "family": "dipole layers between amorphous silica and largely crystalline hafnia", "design": {"dopant": "Ti", "codopant": "Be", "share": 75}, "added_cations_1e14_per_cm2": {"Be": 5.44, "Ti": 1.81}, "method": "Learned potentials made this structure. NEP89 quenched the two films, and PET-MAD relaxed them, and then, with every mass set to 25 u, melted the middle of the stack at 5000 K, held it at 3200 K for 4.5 ps, cooled it to 1400 K in 9 ps and then to 100 K, and relaxed it. r²SCAN at 500 eV (PAW, Γ point, dipole correction) then relaxed it for up to 12 steps, towards 0.12 eV/Å. Atoms tagged 0 stayed where the potentials put them, and those tagged 2 moved as one body. The undoped stacks' and crystalline oxides' values were calculated beforehand in the DFT code, with the same PAW files. A threshold shift is the vacuum step of a blank, which is the same stack with a layer of HfO₂, less this stack's.", "check_against_measurements": "This method missed its check: for six elements, differences between mean shifts were 0.32 V off, where 0.25 was allowed and predicting no change gives 0.44. That supports a large change's direction, and not its size. The other quantities are unchecked. No measured shift was compared for Be. Measured with Ti alone, in other stacks: about +0.25 V for 1 nm of its oxide (Maeng et al., Applied Physics Letters 96, 082905, 2010).", "limits": "There is no silicon channel, gate metal or fixed charge, and the layer was put at the interface by hand. The potentials have no explicit long-range electrostatics. PET-MAD's energies favour large dipoles more than r²SCAN's do, so it probably exaggerates differences between layers. The slab's free faces can set its gap. The melt's height is fixed by an assumed volume for each oxide, which the added thickness mostly repeats.", "note": "This is one small glass. Its step scatters from glass to glass by 0.6 to 1.2 V, depending on the layer, so only the mean of many is a prediction. A state's shares are as the DFT code divides it among the atoms, and another division would give other shares.", "zero_of_the_shifts": "The blank only adds HfO₂ to HfO₂, which should shift nothing, yet its vacuum step lies 0.26 ± 0.05 V from that of the stack with no layer, for an unknown cause. So the zero of these shifts is unsure by about that much, and those from the blank were mostly more negative than the measured ones.", "threshold_shift_of_all_cells_V": {"mean": 0.125, "standard_error": 0.074, "cells": 128, "mean_from_the_stack_with_no_layer": 0.389}, "r2SCAN": {"vacuum_step_hafnia_less_silica_eV": -1.5, "slab_gap_eV": 3.229, "highest_filled_state_shares": {"Si": 0.0, "O": 0.95, "Hf": 0.04, "Be": 0.0, "Ti": 0.0}, "lowest_empty_state_shares": {"Si": 0.0, "O": 0.2, "Hf": 0.05, "Be": 0.0, "Ti": 0.75}, "threshold_shift_V": -0.341, "largest_force_left_eV_per_angstrom": 0.085, "dopants": {"Be": {"effective_coordination_number": 3.03, "oxygen_bond_angstrom": 1.576, "share_of_its_oxygens_on_Si": 0.47, "share_of_its_oxygens_on_Hf": 0.47}, "Ti": {"effective_coordination_number": 4.47, "oxygen_bond_angstrom": 1.901, "share_of_its_oxygens_on_Si": 0.22, "share_of_its_oxygens_on_Hf": 0.67}}, "Si_O_Si_bridges": 42, "oxygens_on_one_Si": 12, "O_O_bonds": 0}, "structure_from_the_learned_potentials": {"cell_angstrom": [10.5, 10.5, 28.0], "elements": "Si O O O O Si Si O O O Si O Si O O Si Si O Si Si O O O O O O O Si O O Si O O O O O O O Si O Si Si O O Si O Si O O O O Si O O O O Si O O O Si O O Si O O Si O O Si Si Si O O O O Hf O O Hf Hf O O O O O Hf O O O O O Hf O O O Hf O O O O O O Hf O O Hf Hf Hf O O O O O Hf O O Hf Hf Hf O O Hf O O Hf O O O O Hf Hf O O Hf O Hf O Hf Hf O Hf Hf O Be Be Be Be Be O O Be O O Ti O Ti O O O O O", "tags": "111110100100100011010101010011010011110010011010100100100001111001011011112111211211121112121122212211112122121221111112222221212122112222122222111111111111111111", "positions_angstrom": [[10.458, 3.983, 13.934], [5.021, 7.185, 11.821], [2.902, 8.642, 10.987], [8.967, 8.39, 13.36], [9.107, 4.086, 13.053], [1.683, 9.349, 5.964], [9.268, 6.728, 9.699], [3.358, 4.165, 8.56], [4.925, 0.256, 5.722], [9.016, 7.928, 10.786], [9.61, 0.079, 6.149], [5.833, 0.377, 8.189], [4.671, 2.5, 10.78], [0.012, 7.313, 8.841], [5.95, 8.423, 5.393], [5.747, 9.278, 8.459], [7.452, 2.356, 9.891], [4.183, 3.713, 11.702], [7.364, 8.308, 6.237], [6.66, 0.867, 12.295], [2.105, 6.207, 7.808], [1.114, 4.292, 12.826], [8.967, 1.576, 5.971], [0.198, 2.455, 14.367], [4.511, 8.769, 7.513], [5.346, 8.836, 9.928], [7.072, 8.589, 7.82], [4.584, 9.181, 5.919], [5.446, 10.419, 17.193], [1.017, 7.846, 15.083], [1.116, 0.447, 8.27], [6.817, 1.807, 13.564], [8.209, 4.13, 6.661], [3.106, 8.949, 5.241], [7.366, 5.695, 12.425], [2.864, 5.986, 13.0], [7.979, 3.585, 10.752], [6.844, 9.809, 12.678], [8.014, 2.541, 6.893], [8.266, 6.064, 8.561], [9.997, 8.169, 12.107], [0.682, 6.831, 7.436], [0.907, 7.991, 6.358], [0.509, 9.396, 11.949], [7.468, 8.829, 13.811], [1.533, 2.036, 8.254], [0.122, 1.594, 15.722], [8.243, 2.182, 8.465], [1.76, 5.347, 10.476], [2.145, 10.183, 7.276], [6.48, 2.259, 6.485], [1.899, 9.92, 11.25], [10.131, 0.107, 7.706], [10.202, 5.732, 6.78], [5.56, 4.758, 13.865], [7.892, 6.78, 6.068], [8.597, 5.654, 7.011], [3.987, 2.076, 7.294], [8.492, 9.428, 5.829], [9.512, 5.49, 10.725], [1.542, 5.674, 12.063], [3.832, 6.567, 9.594], [7.528, 1.092, 10.922], [5.31, 1.259, 6.926], [0.48, 10.253, 5.27], [3.453, 1.926, 9.907], [3.064, 2.584, 8.493], [1.361, 10.45, 9.79], [5.876, 2.742, 9.726], [2.675, 5.5, 9.128], [4.245, 7.789, 10.589], [8.486, 4.732, 11.716], [3.919, 2.661, 17.989], [7.26, 2.531, 18.415], [2.001, 9.245, 20.945], [9.028, 10.059, 17.392], [7.197, 9.281, 17.329], [7.371, 7.854, 18.758], [9.0, 9.245, 20.944], [3.818, 9.046, 17.312], [2.033, 6.563, 18.668], [3.752, 8.919, 22.758], [3.923, 7.952, 18.958], [9.09, 7.342, 16.564], [0.254, 0.091, 19.145], [1.997, 1.272, 20.743], [0.229, 3.872, 17.526], [0.243, 5.353, 19.132], [3.834, 5.341, 19.03], [5.5, 3.993, 20.944], [7.74, 5.161, 15.31], [9.001, 3.997, 20.947], [5.587, 6.632, 18.638], [3.714, 0.225, 19.052], [3.75, 1.226, 22.698], [0.249, 6.478, 22.708], [3.752, 10.358, 21.227], [1.372, 2.101, 16.718], [7.251, 6.477, 22.703], [2.002, 3.996, 20.942], [2.815, 7.192, 16.918], [7.195, 0.105, 19.074], [1.988, 9.898, 17.252], [5.496, 1.399, 18.568], [0.253, 3.667, 22.757], [0.385, 7.768, 18.36], [5.5, 7.772, 22.334], [0.25, 10.36, 21.228], [7.1, 4.04, 16.971], [7.249, 3.667, 22.759], [6.028, 2.736, 15.998], [0.25, 8.92, 22.757], [8.998, 1.273, 20.747], [0.194, 2.561, 18.964], [2.705, 6.935, 14.906], [5.684, 7.823, 16.847], [9.402, 2.255, 16.686], [9.011, 1.232, 18.601], [9.051, 6.633, 18.578], [9.0, 7.773, 22.334], [9.002, 6.524, 20.749], [3.752, 6.476, 22.706], [5.5, 2.521, 22.333], [5.498, 1.272, 20.747], [0.25, 1.226, 22.7], [1.862, 1.083, 18.537], [7.249, 8.918, 22.758], [5.436, 5.165, 17.151], [5.498, 6.52, 20.75], [10.422, 4.931, 15.261], [9.0, 2.521, 22.333], [2.0, 7.774, 22.337], [9.019, 4.943, 17.36], [7.208, 5.349, 19.052], [0.251, 5.112, 21.234], [5.501, 9.243, 20.941], [3.751, 5.11, 21.232], [7.251, 1.226, 22.704], [0.158, 8.875, 16.546], [7.251, 5.109, 21.232], [1.999, 6.524, 20.753], [2.001, 2.522, 22.329], [7.252, 10.36, 21.23], [3.75, 3.668, 22.757], [7.046, 5.181, 13.975], [9.102, 5.79, 15.852], [3.729, 1.233, 12.841], [6.16, 6.734, 12.581], [5.737, 2.263, 14.566], [4.067, 8.393, 15.063], [6.466, 7.503, 13.961], [5.567, 7.996, 15.241], [2.587, 0.481, 12.243], [4.17, 2.296, 13.968], [3.757, 4.31, 17.207], [5.068, 1.202, 11.784], [3.977, 4.176, 13.562], [0.079, 0.053, 15.415], [0.465, 6.861, 12.347], [1.983, 4.812, 17.491], [3.332, 4.855, 15.339], [7.227, 9.402, 15.286]]}, "structure_after_r2SCAN": {"cell_angstrom": [10.5, 10.5, 28.0], "elements": "Si O O O O Si Si O O O Si O Si O O Si Si O Si Si O O O O O O O Si O O Si O O O O O O O Si O Si Si O O Si O Si O O O O Si O O O O Si O O O Si O O Si O O Si O O Si Si Si O O O O Hf O O Hf Hf O O O O O Hf O O O O O Hf O O O Hf O O O O O O Hf O O Hf Hf Hf O O O O O Hf O O Hf Hf Hf O O Hf O O Hf O O O O Hf Hf O O Hf O Hf O Hf Hf O Hf Hf O Be Be Be Be Be O O Be O O Ti O Ti O O O O O", "tags": "111110100100100011010101010011010011110010011010100100100001111001011011112111211211121112121122212211112122121221111112222221212122112222122222111111111111111111", "positions_angstrom": [[10.561, 3.672, 13.717], [5.132, 7.082, 11.755], [2.968, 8.589, 10.993], [9.096, 8.262, 13.351], [9.211, 3.843, 12.845], [1.683, 9.349, 5.964], [9.292, 6.671, 9.682], [3.358, 4.165, 8.56], [4.925, 0.256, 5.722], [9.03, 7.81, 10.818], [9.61, 0.079, 6.149], [5.833, 0.377, 8.189], [4.675, 2.327, 10.725], [0.012, 7.313, 8.841], [5.95, 8.423, 5.393], [5.747, 9.278, 8.459], [7.44, 2.319, 9.872], [4.173, 3.545, 11.621], [7.364, 8.308, 6.237], [6.695, 0.775, 12.317], [2.105, 6.207, 7.808], [1.237, 4.108, 12.694], [8.967, 1.576, 5.971], [0.285, 2.121, 14.051], [4.511, 8.769, 7.513], [5.377, 8.82, 9.931], [7.072, 8.589, 7.82], [4.584, 9.181, 5.919], [5.605, 10.186, 16.928], [1.208, 7.595, 14.801], [1.116, 0.447, 8.27], [6.752, 1.6, 13.682], [8.209, 4.13, 6.661], [3.106, 8.949, 5.241], [7.502, 5.598, 12.397], [2.975, 5.834, 12.823], [7.85, 3.649, 10.627], [6.981, 9.703, 12.571], [8.014, 2.541, 6.893], [8.266, 6.064, 8.561], [10.084, 8.027, 12.082], [0.682, 6.831, 7.436], [0.907, 7.991, 6.358], [0.57, 9.26, 11.894], [7.588, 8.71, 13.698], [1.533, 2.036, 8.254], [0.302, 1.279, 15.426], [8.243, 2.182, 8.465], [1.735, 5.266, 10.408], [2.145, 10.183, 7.276], [6.48, 2.259, 6.485], [1.933, 9.848, 11.212], [10.131, 0.107, 7.706], [10.202, 5.732, 6.78], [5.683, 4.487, 13.729], [7.892, 6.78, 6.068], [8.597, 5.654, 7.011], [3.987, 2.076, 7.294], [8.492, 9.428, 5.829], [9.599, 5.38, 10.624], [1.597, 5.535, 11.995], [3.843, 6.541, 9.593], [7.592, 1.138, 10.991], [5.31, 1.259, 6.926], [0.48, 10.253, 5.27], [3.448, 1.806, 9.852], [3.064, 2.584, 8.493], [1.376, 10.4, 9.772], [5.856, 2.592, 9.668], [2.675, 5.5, 9.128], [4.305, 7.743, 10.581], [8.564, 4.643, 11.61], [3.879, 2.327, 17.947], [7.473, 2.22, 18.138], [2.202, 8.919, 20.651], [9.228, 9.698, 17.154], [7.362, 9.019, 17.167], [7.578, 7.509, 18.509], [9.2, 8.919, 20.649], [3.974, 8.828, 17.135], [2.239, 6.23, 18.392], [3.952, 8.592, 22.463], [4.076, 7.627, 18.74], [9.325, 6.985, 16.291], [0.46, -0.2, 18.857], [2.198, 0.946, 20.449], [0.44, 3.572, 17.222], [0.461, 5.045, 18.839], [4.033, 5.009, 18.758], [5.701, 3.667, 20.649], [7.868, 4.826, 15.164], [9.202, 3.671, 20.653], [5.73, 6.382, 18.377], [3.907, -0.128, 18.763], [3.951, 0.9, 22.404], [0.45, 6.152, 22.414], [3.953, 10.032, 20.933], [1.568, 1.819, 16.375], [7.451, 6.151, 22.409], [2.202, 3.67, 20.648], [2.952, 6.983, 16.688], [7.375, -0.174, 18.793], [2.15, 9.646, 16.981], [5.64, 1.182, 18.216], [0.454, 3.341, 22.462], [0.579, 7.472, 18.125], [5.701, 7.446, 22.039], [0.45, 10.034, 20.934], [7.251, 3.847, 16.911], [7.45, 3.341, 22.464], [5.746, 2.539, 16.165], [0.45, 8.594, 22.462], [9.199, 0.947, 20.452], [0.411, 2.262, 18.665], [2.934, 6.804, 14.694], [5.829, 7.61, 16.651], [9.598, 1.904, 16.421], [9.242, 0.907, 18.318], [9.31, 6.367, 18.301], [9.2, 7.447, 22.04], [9.202, 6.198, 20.455], [3.952, 6.15, 22.411], [5.7, 2.195, 22.039], [5.699, 0.946, 20.453], [0.451, 0.9, 22.406], [2.084, 0.84, 18.254], [7.449, 8.592, 22.464], [5.565, 4.969, 16.873], [5.699, 6.194, 20.456], [10.544, 4.545, 15.089], [9.201, 2.195, 22.038], [2.2, 7.448, 22.043], [9.199, 4.622, 17.173], [7.316, 4.979, 18.732], [0.452, 4.786, 20.94], [5.702, 8.917, 20.647], [3.952, 4.784, 20.938], [7.452, 0.899, 22.41], [0.364, 8.591, 16.294], [7.452, 4.782, 20.937], [2.2, 6.198, 20.458], [2.201, 2.195, 22.035], [7.452, 10.033, 20.936], [3.951, 3.341, 22.463], [7.135, 4.943, 13.86], [9.256, 5.437, 15.665], [3.753, 1.105, 12.824], [6.3, 6.639, 12.485], [5.627, 2.071, 14.64], [4.228, 8.316, 14.896], [6.59, 7.388, 13.845], [5.72, 7.932, 15.082], [2.592, 0.409, 12.221], [4.15, 2.143, 13.956], [3.989, 3.935, 16.964], [5.104, 1.065, 11.76], [4.046, 4.012, 13.451], [0.256, -0.266, 15.137], [0.507, 6.692, 12.302], [2.212, 4.48, 17.225], [3.466, 4.714, 15.136], [7.326, 9.278, 15.158]]}, "run_times": ["melt and quench of 2 cells with the learned potential PET-MAD, 64 runs (162 atoms): 3,351 to 7,059 s each on 4 vCPUs (AMD EPYC).", "r²SCAN relaxation, 128 runs (162 atoms): 124 to 1,234 s each on 16 vCPUs (AMD EPYC, Intel Xeon).", "HSE06 single point, 4 runs (162 atoms): 381 to 1,154 s each on 16 vCPUs (AMD EPYC, Intel Xeon)."]}